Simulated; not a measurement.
{"series": "XPS lines: the dangling bonds of one stack, in a stack of SiO₂ on the polar faces of 4H-SiC", "what_changes": "its site. The atom with the hole differs too, as each member says", "about": "These values are gathered from the members' own records, and the series may have further members that aren't given here. A pair of members is compared in the methods that have both. The methods disagree on it if two put it in opposite orders, each by more than any stated margin, and it's otherwise too close to tell if one is within that margin. Signs are counted likewise. A percentage is null where the mean size is within the margin. Agreement between methods doesn't show that they're right.", "quantities": [{"quantity": "the change that the defect makes in an atom's Si 2p binding energy, in eV, with the defect in charge −1", "methods_and_checks": ["XPS binding energies by ΔSCF in VASP 6.6.1, with plane waves to 420 eV and PAW potentials, in the screened hybrid HSE06, the meta-GGA r²SCAN and the GGA PBEsol, each self-consistent. A binding energy is the total energy with one core electron taken from one atom, less the ground state's, with the atoms held. The valence electrons relax about the hole. The hole is spherical and has no spin, and the other core electrons are frozen, so there are no multiplets, spin–orbit splittings, satellites or widths. The structures were relaxed beforehand in our DFT code's HSE06. The runs have the one k-point (¼, ¼, ¼). The electron leaves the cell, and the hole's periodic images are removed by this study's own solution of Komsa and Pasquarello's model, with the layers' calculated optical permittivities. That leaves a lone hole at its nearest interface, with the thick layer on each side going on for ever, and with any layer of under 8.5 Å between them as it is. No layer has free carriers. The defect has the lowest form that a search found near its site, from starts that were built by rule or proposed by learned potentials. It's named as it was built, and its bonds show what it became. Only a few of the added and near atoms have a hole. Most near ones were picked for a bond to an added atom or for the largest change of their potential in our DFT code, so they aren't typical. Each charge has the spin that a search for lower electronic states found in our DFT code, and keeps it with the hole. Of the charges that stayed at the defect, those given are up to three that HSE06 has lowest as the Fermi level crosses the gap of 4H-SiC, with the one at its top, and the neutral one of a bare O vacancy. None under −4 was tried, and those over +4 only for some impurities and added protons. The defect's own images are removed by that model too, with static permittivities, and its cell is lined up with the clean stack at the far atoms. Each binding energy is calculated as a difference from the same line in a gas, and put on an absolute scale by the measured Si 2p at 107.3 eV in SiH₄ (as given in Ozaki, arXiv:1607.05544, 2016). A shift uses no measured value. The valence edge of 4H-SiC is its bulk's, at the layer's middle in the clean stack, in each functional's own bands, and a crystal's includes spin–orbit coupling. Its distance from this cell's last filled level is our DFT code's, with r²SCAN's for PBEsol. A measurement from the Fermi level is higher by that level's height over the edge. Against measurements, this study's HSE06 values (r²SCAN's at metals) were off on average by 0.32 eV (28.4%) in 55 shifts of atoms at interfaces or defects (with the right sign in 50 of the 51 of 0.3 eV or more), 0.33 eV (12.1%) in 16 shifts between layers (with the right sign in 16 of the 16 of 0.3 eV or more) and 0.42 eV (42% of a typical shift of 1 eV) in 38 lines counted from another element's or from a metal's Fermi level. Our marks are 25% with nine right signs in ten for each of the first two groups, and 0.5 eV for the third. By those, the first misses. Without GeO₂'s values, whose miss led us to change Ge's PAW file, the first group was 0.29 eV (26.6%) off, and the first misses. 49 more measured values have no calculated one. A measured peak's assignment to a bonding is itself often inferred, and some were measured on another shell, as Ga's and Ge's 3d. Of the shifts in the first two groups, Si's 36 were 0.20 eV (10.8%) off. As a test of the frozen core, HSE06's shifts between gas molecules were set against all-electron ΔSCF in PySCF: Si 2p was, on average over 5 shifts, 0.26 eV (12%) too large. Each value is one atom's, in one small model, and atoms of one bonding differ by a few tenths of an eV in a glass. The core is frozen but for the hole."], "members": [{"member": "a dangling bond on C, backed by three Si (built at H184), 0.8 Å into the 4H-SiC from interface 2: Si25, 1.8 Å from the defect's centre, with bonds to four C", "HSE06": -1.0, "r²SCAN": -0.99, "PBEsol": -0.92}, {"member": "a dangling bond on O, backed by one Si (built at H191), 3.4 Å into the amorphous SiO₂ from interface 1: Si200, 1.5 Å from the defect's centre, with bonds to four O", "HSE06": -2.43, "r²SCAN": -2.4, "PBEsol": -2.31}, {"member": "a dangling bond on Si, backed by three O (built at H189), 4.7 Å into the amorphous SiO₂ from interface 1: Si188, 0.0 Å from the defect's centre, with bonds to three O", "HSE06": -2.98, "r²SCAN": -2.99, "PBEsol": -2.74}], "agreement": {"margin": 0.1, "all methods": {"on_each_member's_sign": {"agree": 3, "disagree": 0}, "on_each_pair's_order": {"agree": 3, "disagree": 0}}, "r²SCAN against HSE06": {"on_each_member's_sign": {"agree": 3, "disagree": 0}, "on_each_pair's_order": {"agree": 3, "disagree": 0}, "mean_difference": 0.01, "mean_absolute_difference_as_percent_of_the_mean_size": 0.8, "mean_absolute_difference_in_changes_between_members_as_percent_of_their_mean_size": 2.0}, "PBEsol against HSE06": {"on_each_member's_sign": {"agree": 3, "disagree": 0}, "on_each_pair's_order": {"agree": 3, "disagree": 0}, "mean_difference": 0.147, "mean_absolute_difference_as_percent_of_the_mean_size": 6.9, "mean_absolute_difference_in_changes_between_members_as_percent_of_their_mean_size": 8.1}}}, {"quantity": "the change that the defect makes in an atom's O 1s binding energy, in eV, with the defect in charge −1", "methods_and_checks": ["XPS binding energies by ΔSCF in VASP 6.6.1, with plane waves to 420 eV and PAW potentials, in the screened hybrid HSE06, the meta-GGA r²SCAN and the GGA PBEsol, each self-consistent. A binding energy is the total energy with one core electron taken from one atom, less the ground state's, with the atoms held. The valence electrons relax about the hole. The hole is spherical and has no spin, and the other core electrons are frozen, so there are no multiplets, spin–orbit splittings, satellites or widths. The structures were relaxed beforehand in our DFT code's HSE06. The runs have the one k-point (¼, ¼, ¼). The electron leaves the cell, and the hole's periodic images are removed by this study's own solution of Komsa and Pasquarello's model, with the layers' calculated optical permittivities. That leaves a lone hole at its nearest interface, with the thick layer on each side going on for ever, and with any layer of under 8.5 Å between them as it is. No layer has free carriers. The defect has the lowest form that a search found near its site, from starts that were built by rule or proposed by learned potentials. It's named as it was built, and its bonds show what it became. Only a few of the added and near atoms have a hole. Most near ones were picked for a bond to an added atom or for the largest change of their potential in our DFT code, so they aren't typical. Each charge has the spin that a search for lower electronic states found in our DFT code, and keeps it with the hole. Of the charges that stayed at the defect, those given are up to three that HSE06 has lowest as the Fermi level crosses the gap of 4H-SiC, with the one at its top, and the neutral one of a bare O vacancy. None under −4 was tried, and those over +4 only for some impurities and added protons. The defect's own images are removed by that model too, with static permittivities, and its cell is lined up with the clean stack at the far atoms. Each binding energy is calculated as a difference from the same line in a gas, and put on an absolute scale by the measured O 1s at 539.9 eV in H₂O (as given in Huang, J. Chem. Theory Comput., 20, 7990, 2024). A shift uses no measured value. The valence edge of 4H-SiC is its bulk's, at the layer's middle in the clean stack, in each functional's own bands, and a crystal's includes spin–orbit coupling. Its distance from this cell's last filled level is our DFT code's, with r²SCAN's for PBEsol. A measurement from the Fermi level is higher by that level's height over the edge. Against measurements, this study's HSE06 values (r²SCAN's at metals) were off on average by 0.32 eV (28.4%) in 55 shifts of atoms at interfaces or defects (with the right sign in 50 of the 51 of 0.3 eV or more), 0.33 eV (12.1%) in 16 shifts between layers (with the right sign in 16 of the 16 of 0.3 eV or more) and 0.42 eV (42% of a typical shift of 1 eV) in 38 lines counted from another element's or from a metal's Fermi level. Our marks are 25% with nine right signs in ten for each of the first two groups, and 0.5 eV for the third. By those, the first misses. Without GeO₂'s values, whose miss led us to change Ge's PAW file, the first group was 0.29 eV (26.6%) off, and the first misses. 49 more measured values have no calculated one. A measured peak's assignment to a bonding is itself often inferred, and some were measured on another shell, as Ga's and Ge's 3d. Of the shifts in the first two groups, O's 12 were 0.50 eV (32.1%) off. As a test of the frozen core, HSE06's shifts between gas molecules were set against all-electron ΔSCF in PySCF: O 1s was, on average over 15 shifts, 0.02 eV (1%) off. Each value is one atom's, in one small model, and atoms of one bonding differ by a few tenths of an eV in a glass. The core is frozen but for the hole."], "members": [{"member": "a dangling bond on O, backed by one Si (built at H191), 3.4 Å into the amorphous SiO₂ from interface 1: O190, 0.0 Å from the defect's centre, with bonds to one Si", "HSE06": -4.84, "r²SCAN": -4.77, "PBEsol": -4.54}, {"member": "a dangling bond on Si, backed by three O (built at H189), 4.7 Å into the amorphous SiO₂ from interface 1: O224, 1.8 Å from the defect's centre, with bonds to two Si", "HSE06": -2.51, "r²SCAN": -2.45, "PBEsol": -2.34}, {"member": "a dangling bond on Si, backed by three O (built at H189), 4.7 Å into the amorphous SiO₂ from interface 1: O244, 3.5 Å from the defect's centre, with bonds to two Si", "HSE06": -0.96, "r²SCAN": -0.95, "PBEsol": -0.91}], "agreement": {"margin": 0.1, "all methods": {"on_each_member's_sign": {"agree": 3, "disagree": 0}, "on_each_pair's_order": {"agree": 3, "disagree": 0}}, "r²SCAN against HSE06": {"on_each_member's_sign": {"agree": 3, "disagree": 0}, "on_each_pair's_order": {"agree": 3, "disagree": 0}, "mean_difference": 0.0467, "mean_absolute_difference_as_percent_of_the_mean_size": 1.7, "mean_absolute_difference_in_changes_between_members_as_percent_of_their_mean_size": 1.5}, "PBEsol against HSE06": {"on_each_member's_sign": {"agree": 3, "disagree": 0}, "on_each_pair's_order": {"agree": 3, "disagree": 0}, "mean_difference": 0.173, "mean_absolute_difference_as_percent_of_the_mean_size": 6.3, "mean_absolute_difference_in_changes_between_members_as_percent_of_their_mean_size": 6.4}}}]}